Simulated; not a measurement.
{"formula": "Zr2CoSi", "space_group": "P2_1/m", "property": "magnetic ground state among collinear orders", "method": {"name": "r²SCAN", "program": "dft", "known_error": "On metals of V to Ni other than oxides and halides in our tests, it told rightly whether a magnet has a net moment or is an antiferromagnet in 82 of 96, made strong magnets' net moments 14% too large on average, and gave moments to 13 of 22 that have no magnetic order. Its competing phases and elements may have used any of our builds. Put on one zero, their energies agreed within 0.13 meV per atom in nine of ten, but about one magnetic run in fifty ended in another state."}, "notes": ["The moments are spins alone, and a site's is that within a sphere whose radius is about 0.4 of its atom's shortest bond.", "A label such as Zr1 counts that element's sites, in the structure's order.", "r²SCAN puts the magnetic metals Cr, Fe and Co too low in energy beside many of their compounds, so one that has been made can seem unstable, most of all where that element is among its competing phases.", "Plain r²SCAN's moments in the antiferromagnetic metals that we tested were about right where the measured ones are large, but 1 to 2 μB too high where those are about 2 μB or less. Plain r²SCAN also gives moments, small or large, to many metals that have no magnetic order."], "caution": "Some of these results are doubtful; see the notes after them.", "structure": {"cell": {"a": 5.39, "b": 3.729, "c": 7.397, "beta": 110.65}, "sites": [["Zr", "2e", 0.211, 0.25, 0.4405], ["Zr", "2e", 0.2165, 0.25, 0.9132], ["Co", "2e", 0.6458, 0.25, 0.2884], ["Si", "2e", 0.6529, 0.25, 0.7892]], "relaxed_in": "r²SCAN", "starting_structure": "a calculated one from the Alexandria database"}, "values": {"magnetic_order": "antiferromagnetic", "kind_of_order_is_decided_in_this_method": true, "net_moment_μB_per_formula_unit": 0.0, "site_moments_μB": {"Zr1": [0.04, -0.04], "Co": [0.84, -0.84]}, "list_of_orders": [{"order": "the ground state's order (spins opposed in all of the Co–Co pairs at 3.71 Å and half at 4.39 Å)", "energy_meV_per_magnetic_atom": -10.7}, {"order": "spins opposed in none of the Co–Co pairs at 3.71 Å and all at 4.39 Å (0.4 μB on Co)", "energy_meV_per_magnetic_atom": -1.4}, {"order": "no moments", "energy_meV_per_magnetic_atom": 0}]}, "ground_state": {"method": "r²SCAN", "program": "dft", "energy_above_hull_meV_per_atom": 86}, "notes_on_the_results": {"notes": ["By their coarse meshes of k-points, the list's energies can be several meV off.", "Another structure of this formula, one from OQMD in space group Pmc2_1, lies 16 meV per atom below the crystal.", "Spins are opposed in all of the Co–Co pairs at 3.73 Å and in half at 4.38 Å. The spins form alternating (011) layers, 3.3 Å apart.", "This is the lowest state found from 12 collinear starts. The list's distances and energies, per Co, are from rougher runs with fewer k-points, on the structure relaxed from parallel spins. With the two compared states relaxed and with the full k-points, this state lies 13.2 meV per Co below the state without moments."]}}